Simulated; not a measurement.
{"formula": "Cr3GaCN", "space_group": "P-3m1", "property": "plasma frequency and Fermi velocity", "method": {"name": "r²SCAN", "program": "The DFT code and BoltzTraP2 26.3.1", "known_error": "In our tests on 28 metals, its plasma frequencies missed the measured ones by 13% in the median and were mostly too high, most of all in the magnets Fe and FeSn, at 1.7 and 2.6 times the measured."}, "notes": ["BoltzTraP2 interpolated the bands from 4422 irreducible k-points. The sums over the Fermi surface are at 300 K, without spin–orbit coupling, averaged over magnetic domains. The plasma frequency is Drude's, unscreened. All electrons are taken to have one mean free path λ, which isn't calculated. Correlations that make electrons heavier are left out.", "These are the figures of the magnetic order that is given, and can change much with that order.", "The remaining notes are on the crystal's structure and ground state.", "r²SCAN can give a metal moments that are too large, or that the real one lacks, and can choose the wrong order."], "caution": "The crystal's structure or ground state is in some doubt; see the notes after the results.", "values": {"plasma_frequency_eV": 1.89, "rms_fermi_velocity_1e5_m_per_s": 1.81, "resistivity_times_mean_free_path_1e-16_ohm_m2": 29.5, "lowest_plasma_frequency_eV": 0.75, "highest_plasma_frequency_eV": 2.25, "resistivity_times_mean_free_path_along_best_axis_1e-16_ohm_m2": 21.3, "resistivity_times_mean_free_path_along_worst_axis_1e-16_ohm_m2": 125}, "structure": {"cell": {"a": 2.905, "c": 17.666}, "sites": [["Cr", "1a", 0, 0, 0], ["Cr", "1b", 0, 0, 0.5], ["Cr", "2d", "1/3", "2/3", 0.1301], ["Cr", "2d", "1/3", "2/3", 0.3661], ["Ga", "2c", 0, 0, 0.2468], ["C", "2d", "1/3", "2/3", 0.93], ["N", "2d", "1/3", "2/3", 0.5694]], "relaxed_in": "r²SCAN", "starting_structure": "a calculated one from the Open Quantum Materials Database"}, "ground_state": {"method": "r²SCAN", "program": "dft", "energy_above_hull_meV_per_atom": 36, "magnetic_order": "antiferromagnetic"}, "notes_on_the_results": {"notes": ["The plasma frequency is 2.25 eV in the ab plane and 0.75 along c, with a root mean square of 1.89. On their own k-mesh, these sums have 0.45 states per eV and atom at the Fermi level.", "The resistivity times λ is 21.3 × 10⁻¹⁶ Ω m² in the ab plane and 125 along c, with a harmonic mean of 29.5.", "The remaining notes are on the crystal's structure and ground state.", "In its magnetic order, a distortion strains the crystal by up to 2.1% and shifts atoms by up to 0.10 Å, which is averaged out in the structure that is given."]}, "run_times": {"this_property": ["r²SCAN single point with band energies, 20 runs (24 atoms, 336 k-points, spin-polarised): from 44 s (bands at 83 k-points) to 1.8 min (bands at 320 k-points) on 16 vCPUs (AMD EPYC), summing to 29 min.", "BoltzTraP2, band interpolation and Boltzmann transport, 4 runs (24 atoms, 16 bands): from 4 s (221 irreducible k-points) to 16 s (1,584 irreducible k-points) on 4 vCPUs, summing to 31 s.", "BoltzTraP2, band interpolation and Boltzmann transport (24 atoms, 16 bands, 4,422 irreducible k-points): 53 s on 32 vCPUs (Intel Xeon).", "Together these used 8.3 vCPU-hours."]}}